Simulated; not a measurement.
{"formula": "RbBr", "space_group": "Fm-3m", "property": "the optical frequencies, with the atoms that move in each", "method": {"name": "lattice dynamics at Γ, starting from the crystal as relaxed in r²SCAN+D4", "program": "our DFT code", "run_in": "r²SCAN+D4", "as_run": ["Our DFT code calculated the vibrations at Γ from displacements in r²SCAN+D4, for the relaxed crystal."], "in_general": "The harmonic frequencies at the zone centre of the primitive cell are calculated in the ground state's own method and magnetic order, for a metal or an insulator. They leave out the longitudinal shift, anharmonicity and the rest of the zone, so they can't show that a crystal is stable. Against 15 or more crystals' measurements, r²SCAN's and HSE06's highest frequency was typically 2 or 3% off, more if soft. Our DFT code gives the force constants, or VASP the forces on displaced atoms, from which our own scripts take them. The scripts impose the crystal's symmetry and the acoustic sum rule, and find the modes."}, "notes": ["Our DFT code calculated the vibrations at Γ from displacements in r²SCAN+D4, for the relaxed crystal."], "structure": {"cell": {"a": 6.897}, "sites": [["Rb", "4a", 0, 0, 0], ["Br", "4b", 0.5, 0.5, 0.5]], "relaxed_in": "r²SCAN+D4", "starting_structure": "a measured one from the Crystallography Open Database"}, "values": {"lowest_optical_vibration_at_Γ_in_cm⁻¹": 91, "highest_vibration_at_Γ_without_the_longitudinal_shift_in_cm⁻¹": 91}, "notes_on_the_results": {"notes": ["Optical vibrations at Γ in cm⁻¹: 91 (×3). Its kinetic energy is 52% Br and 48% Rb. In a polar crystal these are the transverse frequencies.", "Each element's frequency in cm⁻¹, if one of its atoms moved in every primitive cell, all in step, with the other atoms held, as a root mean square over sites and directions: Rb 63 and Br 65. The root mean square of all the frequencies at Γ, with the three acoustic ones as zero, is 64 cm⁻¹."]}, "run_times": {"this_calculation": ["Our DFT code, r²SCAN+D4 finite-difference Γ-point phonons with their ground state (2 atoms, 5×5×5 k-mesh): 6 s on 4 vCPUs (Intel Xeon)."]}}